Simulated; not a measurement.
{"material": "amorphous Ga₀.₉Sc₀.₁O₁.₅ on 4H-SiC", "family": "amorphous insulators on GaN and silicon carbide", "design": {"channel": "4H-SiC", "host": "Ga", "guest": "Sc", "share": 0.1, "nitrogen": 0}, "what": "one cell of amorphous Ga₀.₉Sc₀.₁O₁.₅", "formula": "Ga45Sc5O75", "method": "Quenched from the melt with the learned potential PET-MAD, which also gave the vibrations, and relaxed with its cell in r²SCAN (our DFT code). The gap with vibrations is from one snapshot, so its difference from the gap at rest is noisy. A gap is at Γ. It passes over one filled level for every 20 anions, and up to as many empty ones that are spread over fewer than ten atoms. The optical permittivity is from r²SCAN in VASP.", "check_against_measurements": {"summary": "Barriers for holes were compared with 18 photoemission values from three groups, mostly of simple oxides on GaN. A change of insulator within one group's values was 0.63 eV off, against 1.03 eV for predicting no change, but among the metal oxides alone it was hardly better than predicting no change. Barriers for electrons failed the same check (1.6 eV off, no better than no change), and oxynitrides, the interface's own dipole and the other properties are unchecked.", "properties": {"barrier for holes": {"bar": "missed, with an error in a change of 0.63 eV, where 0.5 was allowed and predicting no change gives 1.03", "least_change_taken_as_resolved": "0.65 eV"}}, "failed": {"barrier for electrons": "an error in a change of 1.63 eV, against a bar of 0.50 and 1.60 for predicting no change"}}, "known_limit": "Against 12 measured cases on GaN and SiC, ten of this method's conduction edges were within about 0.8 eV, as often high as low. MgO's was about 3 eV too low, and that of an oxide of Al and Ti 1.5 eV too high. So a change in the barrier for electrons between insulators was no better than predicting none.", "caveats": ["By our own rule, a cell is partly crystallised if its cations' strongest Bragg peak is over half a perfect crystal's. Glassy ones have 0.15 to 0.4 of it, and some lie between.", "The hybrid's gaps of these glasses can miss those of real films by about 2 eV either way. Silica's is 9.9 eV against a measured 8.9 (Afanas'ev and Stesmans, 2000), and MgO's barriers on GaN are 2.3 eV for holes and 0.1 for electrons, against a measured 1.2 and 2.8 (Supardan and colleagues, 2019)."], "quench_ps": 15.0, "partly_crystallised": false, "density_g_cm3": 4.933, "optical_permittivity_zz": 3.528, "gap_ev": {"r2scan": 2.929, "hse06": 4.058, "dielectric_dependent_pbe0": 5.127, "dielectric_dependent_pbe0_with_vibrations": 4.824}, "cations": {"Ga": {"anions_around": 4.422, "median_bond_angstrom": 1.879}, "Sc": {"anions_around": 6.6, "median_bond_angstrom": 2.191}}, "largest_force_left_ev_angstrom": 0.04, "structure_from_learned_potential": {"lattice_angstrom": [[11.565, 0.0, 0.0], [0.0, 11.565, 0.0], [0.0, 0.0, 11.565]], "sites_fractional": [["Sc", 0.3723, 0.1706, 0.839], ["O", 0.9716, 0.3744, 0.5274], ["O", 0.3646, 0.6925, 0.901], ["O", 0.6794, 0.1172, 0.6328], ["O", 0.3018, 0.7083, 0.3575], ["O", 0.1281, 0.5826, 0.5223], ["O", 0.1938, 0.2017, 0.7671], ["Ga", 0.914, 0.6628, 0.7716], ["O", 0.0976, 0.949, 0.097], ["O", 0.442, 0.3375, 0.8371], ["O", 0.5748, 0.762, 0.3805], ["O", 0.3102, 0.8298, 0.1002], ["O", 0.873, 0.6628, 0.1279], ["O", 0.9042, 0.3501, 0.9043], ["Ga", 0.1811, 0.8293, 0.6904], ["O", 0.9541, 0.8007, 0.6972], ["Ga", 0.0477, 0.4549, 0.2449], ["Ga", 0.9623, 0.2634, 0.4194], ["Sc", 0.2396, 0.6724, 0.1886], ["Ga", 0.714, 0.6864, 0.443], ["O", 0.5198, 0.949, 0.5155], ["Ga", 0.496, 0.4229, 0.7128], ["Ga", 0.1722, 0.1741, 0.3386], ["Ga", 0.731, 0.1331, 0.03], ["Ga", 0.6245, 0.6807, 0.8428], ["Sc", 0.0792, 0.276, 0.6484], ["Ga", 0.9756, 0.5312, 0.5094], ["O", 0.907, 0.8691, 0.2445], ["O", 0.3136, 0.1862, 0.4167], ["Ga", 0.9753, 0.6962, 0.0136], ["Ga", 0.8264, 0.1206, 0.5682], ["Ga", 0.34, 0.4167, 0.9358], ["O", 0.4191, 0.4101, 0.0789], ["O", 0.5456, 0.7977, 0.7627], ["Ga", 0.3492, 0.2806, 0.5476], ["Sc", 0.3932, 0.669, 0.7237], ["Ga", 0.8567, 0.8392, 0.5732], ["O", 0.2515, 0.2009, 0.1918], ["O", 0.4526, 0.6933, 0.5585], ["O", 0.1199, 0.0141, 0.348], ["Ga", 0.8094, 0.2869, 0.7891], ["O", 0.2171, 0.3582, 0.5672], ["Ga", 0.0759, 0.9955, 0.5132], ["O", 0.0763, 0.1641, 0.4961], ["Ga", 0.5718, 0.9206, 0.3553], ["O", 0.9034, 0.2052, 0.6842], ["Ga", 0.4966, 0.5096, 0.1773], ["O", 0.0629, 0.2931, 0.2995], ["O", 0.0893, 0.7502, 0.2914], ["O", 0.4906, 0.3706, 0.556], ["Ga", 0.4432, 0.7459, 0.0334], ["Ga", 0.5848, 0.4343, 0.4442], ["O", 0.2148, 0.5054, 0.9143], ["Ga", 0.7038, 0.6778, 0.1243], ["Ga", 0.4355, 0.1391, 0.3276], ["O", 0.7762, 0.9417, 0.7575], ["O", 0.8748, 0.7382, 0.4493], ["O", 0.8975, 0.423, 0.1876], ["O", 0.8258, 0.1872, 0.42], ["Ga", 0.761, 0.4716, 0.2495], ["O", 0.7074, 0.001, 0.3317], ["O", 0.7548, 0.627, 0.2989], ["Ga", 0.9142, 0.9053, 0.8199], ["Ga", 0.9094, 0.3169, 0.066], ["O", 0.9671, 0.5528, 0.3512], ["O", 0.6745, 0.546, 0.5198], ["O", 0.7625, 0.6252, 0.7987], ["O", 0.5582, 0.1617, 0.4278], ["Ga", 0.4937, 0.0051, 0.0954], ["Ga", 0.3969, 0.2504, 0.1079], ["O", 0.6876, 0.3658, 0.3439], ["O", 0.8883, 0.5707, 0.6363], ["O", 0.6988, 0.3779, 0.7188], ["O", 0.6522, 0.5179, 0.139], ["O", 0.1299, 0.6991, 0.0461], ["Ga", 0.0561, 0.4418, 0.8945], ["O", 0.0817, 0.4266, 0.7372], ["O", 0.5966, 0.6828, 0.9948], ["Ga", 0.0626, 0.9046, 0.2488], ["O", 0.4439, 0.1324, 0.0122], ["Ga", 0.1988, 0.5047, 0.6513], ["O", 0.4547, 0.9911, 0.2602], ["O", 0.1463, 0.8239, 0.8616], ["Ga", 0.2121, 0.89, 0.9947], ["O", 0.2754, 0.2713, 0.9764], ["O", 0.276, 0.011, 0.8932], ["O", 0.5571, 0.5669, 0.7456], ["Ga", 0.5315, 0.1005, 0.5737], ["O", 0.7046, 0.7842, 0.5763], ["Ga", 0.9841, 0.0371, 0.0315], ["O", 0.7762, 0.2457, 0.129], ["O", 0.4172, 0.6437, 0.1552], ["Ga", 0.164, 0.7121, 0.4353], ["O", 0.4898, 0.5201, 0.344], ["O", 0.5017, 0.2423, 0.2284], ["Ga", 0.1538, 0.2603, 0.0794], ["O", 0.1368, 0.8363, 0.5268], ["O", 0.2031, 0.664, 0.7217], ["O", 0.4896, 0.8946, 0.9801], ["O", 0.1242, 0.9835, 0.6693], ["O", 0.002, 0.5943, 0.886], ["O", 0.185, 0.5189, 0.2243], ["O", 0.0659, 0.3922, 0.0525], ["O", 0.0137, 0.1837, 0.0747], ["Ga", 0.4313, 0.9096, 0.828], ["Ga", 0.5491, 0.8158, 0.599], ["O", 0.5126, 0.0438, 0.7912], ["Ga", 0.7672, 0.9357, 0.1926], ["Ga", 0.9148, 0.7023, 0.2909], ["O", 0.726, 0.17, 0.8768], ["Ga", 0.4452, 0.6669, 0.401], ["O", 0.0049, 0.0269, 0.874], ["O", 0.4086, 0.1716, 0.647], ["O", 0.6618, 0.8228, 0.1684], ["Ga", 0.7309, 0.5261, 0.6719], ["O", 0.8337, 0.0075, 0.0571], ["O", 0.3506, 0.5014, 0.6994], ["Sc", 0.6816, 0.1867, 0.2953], ["Ga", 0.1472, 0.0579, 0.8034], ["Ga", 0.1985, 0.6664, 0.8926], ["O", 0.6379, 0.0616, 0.1333], ["O", 0.3424, 0.8518, 0.708], ["Ga", 0.6711, 0.052, 0.7813], ["O", 0.911, 0.9848, 0.5371], ["O", 0.8911, 0.789, 0.9204]]}, "structure_after_r2scan": {"lattice_angstrom": [[11.4, 0.007, 0.004], [0.007, 11.776, 0.114], [0.004, 0.114, 11.442]], "sites_fractional": [["Sc", 0.3723, 0.1706, 0.8373], ["O", 0.9721, 0.3727, 0.523], ["O", 0.3634, 0.6925, 0.9052], ["O", 0.6804, 0.1188, 0.6323], ["O", 0.3022, 0.7074, 0.359], ["O", 0.1302, 0.5811, 0.5227], ["O", 0.1926, 0.1997, 0.7659], ["Ga", 0.925, 0.6513, 0.7554], ["O", 0.1003, 0.9515, 0.096], ["O", 0.4475, 0.3321, 0.839], ["O", 0.5728, 0.7651, 0.385], ["O", 0.3112, 0.8301, 0.1016], ["O", 0.8732, 0.659, 0.1306], ["O", 0.8993, 0.3542, 0.9037], ["Ga", 0.1822, 0.8282, 0.689], ["O", 0.9551, 0.7964, 0.6993], ["Ga", 0.0478, 0.4543, 0.236], ["Ga", 0.962, 0.2641, 0.416], ["Sc", 0.2404, 0.6721, 0.1899], ["Ga", 0.7141, 0.6879, 0.4459], ["O", 0.5189, 0.949, 0.5167], ["Ga", 0.506, 0.4204, 0.7178], ["Ga", 0.1714, 0.1742, 0.3379], ["Ga", 0.7256, 0.1337, 0.0314], ["Ga", 0.6321, 0.6838, 0.8436], ["Sc", 0.0792, 0.2789, 0.6483], ["Ga", 0.9791, 0.5255, 0.5026], ["O", 0.9059, 0.8682, 0.2433], ["O", 0.3133, 0.1903, 0.4166], ["Ga", 0.9723, 0.7009, 0.0135], ["Ga", 0.829, 0.119, 0.569], ["Ga", 0.3403, 0.4169, 0.9282], ["O", 0.42, 0.4102, 0.0752], ["O", 0.5465, 0.7953, 0.7636], ["Ga", 0.3514, 0.282, 0.5466], ["Sc", 0.3958, 0.6658, 0.7291], ["Ga", 0.8555, 0.8414, 0.5733], ["O", 0.2526, 0.1988, 0.1898], ["O", 0.4504, 0.6902, 0.5611], ["O", 0.1186, 0.0155, 0.3464], ["Ga", 0.8065, 0.2866, 0.7886], ["O", 0.2203, 0.3619, 0.5696], ["Ga", 0.0776, 0.9961, 0.5111], ["O", 0.0763, 0.165, 0.4955], ["Ga", 0.5692, 0.9213, 0.3548], ["O", 0.9024, 0.2079, 0.6839], ["Ga", 0.494, 0.5086, 0.1757], ["O", 0.064, 0.2933, 0.2947], ["O", 0.0898, 0.7517, 0.2913], ["O", 0.4901, 0.3737, 0.5591], ["Ga", 0.4457, 0.7485, 0.0345], ["Ga", 0.5858, 0.4361, 0.4459], ["O", 0.2124, 0.5063, 0.9193], ["Ga", 0.7035, 0.6805, 0.1293], ["Ga", 0.4343, 0.139, 0.3263], ["O", 0.7821, 0.943, 0.7512], ["O", 0.8761, 0.7395, 0.4503], ["O", 0.8935, 0.4194, 0.1879], ["O", 0.8261, 0.1859, 0.419], ["Ga", 0.7601, 0.4751, 0.2518], ["O", 0.7061, 0.0017, 0.332], ["O", 0.7512, 0.627, 0.302], ["Ga", 0.9166, 0.8985, 0.8224], ["Ga", 0.9045, 0.3152, 0.0668], ["O", 0.9677, 0.5528, 0.3451], ["O", 0.6714, 0.5485, 0.5219], ["O", 0.7713, 0.6281, 0.798], ["O", 0.5561, 0.1613, 0.4299], ["Ga", 0.4855, 0.0036, 0.0939], ["Ga", 0.3988, 0.2522, 0.1035], ["O", 0.6889, 0.367, 0.3474], ["O", 0.8889, 0.5625, 0.6298], ["O", 0.6938, 0.3813, 0.721], ["O", 0.6514, 0.5207, 0.139], ["O", 0.1292, 0.7006, 0.0471], ["Ga", 0.0537, 0.4454, 0.8969], ["O", 0.081, 0.4274, 0.7386], ["O", 0.601, 0.6892, 0.9958], ["Ga", 0.0628, 0.9049, 0.2486], ["O", 0.441, 0.1327, 0.0096], ["Ga", 0.2031, 0.504, 0.6541], ["O", 0.4482, 0.9927, 0.2621], ["O", 0.1445, 0.8218, 0.8592], ["Ga", 0.2108, 0.8871, 0.9929], ["O", 0.2735, 0.274, 0.9724], ["O", 0.2781, 0.0064, 0.8888], ["O", 0.5626, 0.5667, 0.7515], ["Ga", 0.5295, 0.0963, 0.5771], ["O", 0.7039, 0.7826, 0.5795], ["Ga", 0.9841, 0.0371, 0.0281], ["O", 0.7706, 0.2439, 0.1303], ["O", 0.4189, 0.6436, 0.1556], ["Ga", 0.1635, 0.7127, 0.4376], ["O", 0.4888, 0.5205, 0.3447], ["O", 0.5039, 0.2406, 0.2257], ["Ga", 0.1519, 0.2581, 0.0774], ["O", 0.1346, 0.8348, 0.5261], ["O", 0.2037, 0.6624, 0.7221], ["O", 0.4894, 0.8959, 0.9785], ["O", 0.1317, 0.9829, 0.6648], ["O", 0.0036, 0.5997, 0.8856], ["O", 0.1867, 0.5199, 0.2239], ["O", 0.0636, 0.3906, 0.0555], ["O", 0.0111, 0.1833, 0.0664], ["Ga", 0.431, 0.9097, 0.8253], ["Ga", 0.5447, 0.8145, 0.5978], ["O", 0.5146, 0.0401, 0.784], ["Ga", 0.7641, 0.9366, 0.1919], ["Ga", 0.9159, 0.7035, 0.2908], ["O", 0.7248, 0.1687, 0.8751], ["Ga", 0.4467, 0.6644, 0.4018], ["O", 0.0051, 0.0241, 0.8696], ["O", 0.4069, 0.1717, 0.6475], ["O", 0.6594, 0.8226, 0.1736], ["Ga", 0.7273, 0.5295, 0.6754], ["O", 0.8328, 0.0148, 0.0613], ["O", 0.3535, 0.4981, 0.7152], ["Sc", 0.6819, 0.1886, 0.2987], ["Ga", 0.1479, 0.0565, 0.799], ["Ga", 0.1968, 0.6647, 0.8947], ["O", 0.6317, 0.0564, 0.1302], ["O", 0.3448, 0.8476, 0.7059], ["Ga", 0.6755, 0.0497, 0.7807], ["O", 0.9117, 0.9847, 0.5369], ["O", 0.8865, 0.809, 0.945]]}, "run_times": ["r²SCAN and HSE06 on the channel's crystal in our DFT code (8 atoms): 8 s on 16 vCPUs (Intel Xeon).", "melt, quench and vibrations of the glass with PET-MAD, 6 runs (125 atoms): 2,678 to 3,683 s each on 4 vCPUs (AMD EPYC).", "r²SCAN relaxation of the glass in our DFT code, 6 runs (125 atoms): 161 to 437 s each on 16 vCPUs (AMD EPYC, Intel Xeon).", "levels of the glass in our DFT code, once with HSE06 and twice with dielectric-dependent PBE0, 6 runs (125 atoms): 468 to 979 s each on 16 vCPUs (AMD EPYC, Intel Xeon).", "melt and quench of the insulator on the channel with PET-MAD, 10 runs (295 atoms): 1,251 to 1,801 s each on 16 vCPUs (AMD EPYC, Intel Xeon).", "r²SCAN relaxation of the stack in our DFT code, 10 runs (391 atoms): 218 to 850 s each on 16 vCPUs (Intel Xeon)."]}